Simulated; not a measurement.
{"formula": "CuI", "space_group": "F-43m", "property": "the elastic constants, and the bulk, shear and Young's moduli", "method": {"name": "small strains, starting from the crystal as relaxed in optB88-vdW", "program": "VASP 6.6.1", "run_in": "optB88-vdW", "as_run": ["VASP strained the relaxed crystal, in optB88-vdW."], "in_general": "The cell is strained slightly along each independent direction, its atoms are relaxed, and the elastic constants are read from the stresses, in the ground state's own method and magnetic order. The moduli are Hill's means for a dense polycrystal at 0 K. They say how a perfect crystal gives at first, and nothing of when it yields or breaks. Our DFT code, VASP or ABINIT gives the forces and stresses, and our own scripts fit the constants to them. Outside our DFT code they also relax the atoms, and they correct VASP's stress for its cutoff."}, "notes": ["VASP strained the relaxed crystal, in optB88-vdW."], "structure": {"cell": {"a": 6.071}, "sites": [["Cu", "4a", 0, 0, 0], ["I", "4c", 0.25, 0.25, 0.25]], "relaxed_in": "optB88-vdW", "starting_structure": "a measured one from the Crystallography Open Database"}, "values": {"bulk_modulus_in_GPa": 41, "shear_modulus_in_GPa": 14, "Young's_modulus_in_GPa": 37}, "notes_on_the_results": {"notes": ["Elastic constants in GPa (atoms relaxed under strains of about 1%): C₁₁ = 51.6, C₁₂ = 36.2, C₄₄ = 20.4.", "A polycrystal, by Hill's mean: bulk modulus 41.4 GPa, shear modulus 13.8 GPa, Young's modulus 37.3 GPa, Poisson's ratio 0.35."]}, "run_times": {"this_calculation": ["The learned potential PET-OMat, finite-difference Hessian to precondition DFT's relaxation, 2 runs (2 atoms): 9 to 10 s each on 4 vCPUs (AMD EPYC).", "VASP, optB88-vdW relaxation in a fixed cell for the elastic constants, 2 runs (2 atoms, 7×7×7 k-mesh, 3 steps): 48 s to 1.9 min each on 16 vCPUs (AMD EPYC).", "Together these used 44 vCPU-minutes."]}}